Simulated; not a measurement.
{"formula": "LaRh2Al2", "space_group": "I4/mmm", "property": "relaxed structure and formation energy", "method": {"name": "r²SCAN", "program": "dft", "known_error": "On alloys and other crystals with few anions or none in our tests, it missed measured formation enthalpies by 0.05 eV per atom and volumes by 1.5% on average. Its competing phases and elements may have used any of our builds. Put on one zero, their energies agreed within 0.13 meV per atom in nine of ten, but about one magnetic run in fifty ended in another state."}, "notes": ["A learned potential took the relaxation's first steps, and DFT finished it. No distortion of lower symmetry was looked for, except any that an order of spins or orbitals brings, so the crystal may be unstable against one.", "The hull is built from a list of measured and predicted phases of these elements, in the same method. Most of those were relaxed by a learned potential and then loosely by DFT, which in a few left the potential's cell as it was.", "In our tests the cohesive energies of 22 transition metals missed by 0.4 eV per atom on average, and a compound carries its elements' errors in proportion.", "The states at the Fermi level are averaged over about 0.1 eV.", "The formation energy is relative to double hcp La, fcc Rh and fcc Al."], "structure": {"cell": {"a": 4.05, "c": 11.46}, "sites": [["La", "2a", 0, 0, 0], ["Rh", "4e", 0, 0, 0.379], ["Al", "4d", 0, 0.5, 0.25]], "relaxed_in": "r²SCAN", "before_relaxation": {"source": "a calculated one from the Alexandria database", "space_group": "I4/mmm", "cell": {"a": 4.079, "c": 11.459}, "sites": [["La", "2a", 0, 0, 0], ["Rh", "4e", 0, 0, 0.3786], ["Al", "4d", 0, 0.5, 0.25]]}}, "values": {"formation_energy_eV_per_atom": -0.9, "energy_above_hull_meV_per_atom": 85, "cohesive_energy_eV_per_atom": 5.3, "band_gap_eV": 0.0, "states_at_fermi_level_per_eV_per_atom": 0.52, "unenhanced_sommerfeld_coefficient_mJ_per_K2_per_mol_of_atoms": 1.22, "density_g_per_cm3": 7.04, "volume_Å3_per_atom": 18.8, "magnetic_order": "none", "dimensions_of_bonding": 3, "is_polar": false, "nearest_neighbours_Å": {"Rh–Al": 2.51, "La–Rh": 3.18}, "neighbours": {"La": "8 Rh at 3.18 Å and 8 Al at 3.51 Å", "Rh": "4 Al at 2.51 Å, 1 Rh at 2.77 Å and 4 La at 3.18 Å", "Al": "4 Rh at 2.51 Å, 4 Al at 2.86 Å and 4 La at 3.51 Å [distorted cuboctahedron]"}, "lowest_mixture_of_other_formulas": [{"formula": "LaRhAl", "space_group": "Pnma", "share_of_atoms": 0.6, "formation_energy_eV_per_atom": -0.864, "structure_is_from": "the Materials Project"}, {"formula": "RhAl", "space_group": "Pm-3m", "share_of_atoms": 0.4, "formation_energy_eV_per_atom": -1.167, "structure_is_from": "the Materials Project"}], "energy_above_that_mixture_meV_per_atom": 85}, "notes_on_the_results": {"notes": ["Another structure of this formula, one from OQMD in space group P4/nmm, lies 42 meV per atom below the crystal. That structure has a formation energy of −0.942 eV per atom and 18.9 Å³ per atom, and is listed with 10 atoms in its primitive cell. On its own mesh of k-points, that structure's gap is zero in r²SCAN.", "No lower state came from starting with parallel or opposed spins."]}, "run_times": {"relaxation_and_ground_state": ["The learned potential PET-MAD, first guess at the structure, which DFT may not use (5 atoms): 14 s on 4 vCPUs (AMD EPYC).", "r²SCAN single point, 12 runs: from 6 s (5 atoms, 400 k-points, light settings) to 19 s (10 atoms, 196 k-points, spin-polarised, light settings) on 4 vCPUs (Intel Xeon), summing to 2.5 min.", "r²SCAN relaxation, 2 runs (5 atoms): 19 s (400 k-points, 6 steps) and 25 s (864 k-points, 5 steps) on 4 vCPUs (Intel Xeon).", "r²SCAN single point with band energies (5 atoms, 512 k-points, bands at 187 k-points): 18 s on 4 vCPUs (Intel Xeon).", "Together these used 15 vCPU-minutes."]}}